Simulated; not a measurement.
{"series": "Knocking Zn, kicked with any ligands of its own, off zinc-blende ZnS, along the normal", "what_changes": "the face and its ending, and with them the slab", "about": "These values are gathered from the members' own records, and the series may have further members that aren't given here. A pair of members is compared in the methods that have both. The methods disagree on it if two put it in opposite orders, each by more than any stated margin, and it's otherwise too close to tell if one is within that margin. Signs are counted likewise. A percentage is null where the mean size is within the margin. Agreement between methods doesn't show that they're right.", "quantities": [{"quantity": "the least kick that takes it off, in eV", "methods_and_checks": ["Molecular dynamics in r²SCAN in VASP, on few k-points, with each threshold found to within 3%. Where surfaces are compared, each has one site, chosen for its few bonds to the host, and beside a foreign atom if any is. It needn't be the easiest site. A group's atoms all get the same velocity, and the threshold for a recoil of just one of them could be quite different. A sample was searched again in other functionals. Three thresholds in r²SCAN were checked against electron-beam damage. A threshold's largest part is the energy to free an atom, which was checked by 24 elements' cohesive energies, without zero-point or spin–orbit terms. In r²SCAN those are a mean of 0.36 eV (6%) off, and the differences between elements 0.51 eV (25%), of which 94% have the right sign. The three thresholds meet the marks that were set beforehand, and those differences miss theirs, of 20%. Neither check has a surface of this sort, so it's unchecked."], "members": [{"member": "bare zinc-blende ZnS(110): Zn from atom 48, with 3 bonds to S", "r²SCAN": 7.22}, {"member": "zinc-blende ZnS(110), with one H₂S for each top Zn, a third of them split into SH and H: Zn(SH) from atom 49, with 3 bonds to S", "r²SCAN": 10.6}]}, {"quantity": "the frozen removal energy, in eV", "methods_and_checks": ["In VASP, on few k-points. The energy to take the kicked atoms far away with every atom frozen, theirs and the slab's, as single points on the r²SCAN structure. The slab and the free atoms are each neutral, and each the lowest that a few starting spins led to. The other methods start from r²SCAN's electronic states, and only rVV10 has long-range dispersion. Nothing relaxes, so it's more than a desorption energy. It can't be measured."], "members": [{"member": "bare zinc-blende ZnS(110): Zn from atom 48, with 3 bonds to S", "r²SCAN": 5.37, "r²SCAN+rVV10": 5.55, "PBEsol": 5.36, "RPBE": 4.24, "HSE06": 5.36}, {"member": "zinc-blende ZnS(110), with one H₂S for each top Zn, a third of them split into SH and H: Zn(SH) from atom 49, with 3 bonds to S", "r²SCAN": 5.17, "r²SCAN+rVV10": 5.52, "PBEsol": 5.28, "RPBE": 3.88, "HSE06": 4.99}], "agreement": {"margin": 0.1, "all methods": {"on_each_member's_sign": {"agree": 2, "disagree": 0}, "on_each_pair's_order": {"agree": 0, "disagree": 0, "too_close_to_tell": 1}}, "r²SCAN+rVV10 against r²SCAN": {"on_each_member's_sign": {"agree": 2, "disagree": 0}, "on_each_pair's_order": {"agree": 0, "disagree": 0, "too_close_to_tell": 1}, "mean_difference": 0.265, "mean_absolute_difference_as_percent_of_the_mean_size": 5.0, "mean_absolute_difference_in_changes_between_members_as_percent_of_their_mean_size": 85.0}, "PBEsol against r²SCAN": {"on_each_member's_sign": {"agree": 2, "disagree": 0}, "on_each_pair's_order": {"agree": 0, "disagree": 0, "too_close_to_tell": 1}, "mean_difference": 0.05, "mean_absolute_difference_as_percent_of_the_mean_size": 1.1, "mean_absolute_difference_in_changes_between_members_as_percent_of_their_mean_size": 60.0}, "RPBE against r²SCAN": {"on_each_member's_sign": {"agree": 2, "disagree": 0}, "on_each_pair's_order": {"agree": 1, "disagree": 0}, "mean_difference": -1.21, "mean_absolute_difference_as_percent_of_the_mean_size": 23.0, "mean_absolute_difference_in_changes_between_members_as_percent_of_their_mean_size": 80.0}, "HSE06 against r²SCAN": {"on_each_member's_sign": {"agree": 2, "disagree": 0}, "on_each_pair's_order": {"agree": 1, "disagree": 0}, "mean_difference": -0.095, "mean_absolute_difference_as_percent_of_the_mean_size": 1.8, "mean_absolute_difference_in_changes_between_members_as_percent_of_their_mean_size": 85.0}}}]}